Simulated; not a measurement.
{"formula": "La3SbS6", "space_group": "Cmc2_1", "property": "point defect", "of": {"defect": "S on Sb's site"}, "method": {"name": "r²SCAN+rVV10 supercell at one k-point, searched from several starting structures in PBEsol, corrected for its size, and set against HSE06's band edges", "program": "VASP 6.6.1, with our DFT code for the band edges and the permittivity, and pydefect 0.10.1 for the correction", "known_error": "This sort of defect wasn't checked systematically, but donors' levels deeper than 0.1 eV were 0.4 eV from measured ones on average, and anion vacancies' 0.6 eV, and localised holes were up to 0.8 eV too deep; formation energies were 0.5 eV off for Schottky and Frenkel pairs, nearly all in halides, and a like calculation of neutral oxygen vacancies was 0.8 eV off."}, "notes": ["Charges from +1 to −1 were calculated, in a supercell of 60 atoms whose images lie 11.3 Å apart. There, at one mean-value k-point, away from Γ, VASP relaxed twelve defect structures with PBEsol, and then, with r²SCAN+rVV10, the best at each charge that the defect held. A relaxation stops, often at its first step in the second functional, once it is predicted to gain under 4 meV more in the first or 8 meV in the second, and that gain is counted. One that runs out of steps may have up to 50 meV left. The size correction (after Kumagai and Oba) uses a static permittivity of 14 to 35 by axis.", "Only the nearest neighbours are listed, so longer bonds may be left out.", "The remaining notes are on the crystal's structure and ground state.", "The gap in r²SCAN+rVV10 is typically 20 to 30% too narrow, by our tests."], "caution": "Some of these results are doubtful; see the notes after them.", "structure": {"cell": {"a": 11.065, "b": 13.846, "c": 7.078}, "sites": [["La", "4a", 0, 0.0998, 0], ["La", "8b", 0.186, 0.3979, 0.0814], ["Sb", "4a", 0, 0.326, 0.6091], ["S", "4a", 0, 0.2699, 0.2306], ["S", "4a", 0, 0.4849, 0.8358], ["S", "8b", 0.162, 0.2412, 0.7846], ["S", "8b", 0.1638, 0.024, 0.2892]], "relaxed_in": "r²SCAN+rVV10", "starting_structure": "a calculated one from the Alexandria database"}, "values": {"host_band_gap_eV": 1.99, "stable_charges": [0, -1], "further_charges_may_be_stable": true, "transition_levels": [{"charges": "0/-1", "above_valence_band_eV": 0.71, "below_conduction_band_eV": 1.28, "kind": "hole localised at the defect"}], "formation_energy_with_fermi_level_at_valence_band_top_eV": {"+1": 2.06, "0": 1.79, "-1": 2.5}, "formation_energy_with_fermi_level_in_mid_gap_eV": 1.51, "growth_for_these_energies": {"favours_the_defect": "most", "chemical_potentials_from_elements_at_0_K_eV": {"S": -0.47, "Sb": -0.1}, "in_equilibrium_with": ["the phases into which the crystal would decompose, in its place", "solid La₂S₃ from the Materials Project", "solid Sb₂S₃ from the Materials Project", "solid La₂SbS₅ from Alexandria"]}, "opposite_growth": {"chemical_potentials_from_elements_at_0_K_eV": {"S": -0.53, "Sb": 0.0}, "in_equilibrium_with": ["the phases into which the crystal would decompose, in its place", "elemental Sb", "solid Sb₂S₃ from the Materials Project"], "adds_to_formation_energy_eV": 0.16}, "unpaired_electrons": {"0": 1, "-1": 0}}, "ground_state": {"method": "r²SCAN+rVV10", "program": "our DFT code", "energy_above_hull_meV_per_atom": 49, "magnetic_order": "none"}, "notes_on_the_results": {"notes": ["Aligned by the mean electrostatic potential, HSE06's valence-band top lies 0.20 eV below r²SCAN+rVV10's, and its conduction-band bottom 0.27 eV above r²SCAN+rVV10's, whose gap is 1.52 eV with the supercell's settings. These values leave out spin–orbit coupling, which narrows the ground state's gap by 0.02 eV. Unless it is said below, a deep level stays put while those edges move, so its depth changes by that edge's shift.", "At the level (0/−1) the hole is localised on and around one S (one with 2 S neighbours). Its energy is taken from the orbital that it empties, in the distorted cell with that orbital filled, since r²SCAN would spread it out, and moves with the valence-band top from r²SCAN to HSE06. In our tests holes that spread this far over their neighbours came out 0.2 to 0.3 eV too deep in a cell of the usual size. It isn't known whether the defect can turn positive, since no starting structure put a second hole into the first one's distortion.", "At a charge of −1, it has 2 S at 2.11 Å, where Sb had 4 S at 2.48 to 2.79 Å (of which 2 S are now 3.11 to 3.81 Å away), and lies 1.2 Å off the site. At a charge of 0 the defect has the localised hole. 32% of its orbital is on one S, with 43% in all on three more S nearby. The first S's 2 bonds to S, of 2.11 Å, shorten by 0.08 Å. The S moves 0.49 Å relative to those neighbours.", "At a charge of +1 it or the atoms near it can rearrange, but the best such structure that was found misses being stable by 0.27 eV where it comes nearest: it has 3 S at 2.05 to 2.09 Å, where Sb had 4 S at 2.48 to 2.79 Å (of which 1 S is now 3.20 Å away), and lies 0.5 Å off the site, and one S atom has moved 0.9 Å towards the defect's site.", "These energies put the crystal 49 meV per atom above its competing phases of other formulas, so it is taken as level with them, which narrows the chemical potentials' range or fixes them.", "The following capture's numbers are only for information, and aren't settled, since the carrier is loosely trapped, and in GaN such a one's emission came out 0.8 eV too low. At a charge of 0 the defect can capture an electron from the conduction-band bottom, which frees 1.28 eV. The atoms then move, by 5.5 amu^½ Å in mass-weighted distance, and give 0.56 eV to phonons, so the emission peaks at 0.72 eV. Of that relaxation, 0.16 eV is the correction for the cell's size, mostly for the ions' polarisation beyond it. The motion and its forces are only those within the cell. By the forces that set off that motion, the phonons' mean energy is 26 meV, and so the Huang–Rhys factor is 22. That makes the band 0.28 eV wide at half its height in the cold, and 0.42 eV at 300 K. The two states' parabolas cross 0.23 eV up, which is the classical barrier to capture without light. Any error in HSE06's gap passes into these energies.", "At a charge of 0 and −1 at least one starting structure didn't settle, or rearranged the whole cell, and is left out. Much of the conduction-band bottom lies on La, whose 4f levels r²SCAN+rVV10 misplaces, so the defect's levels are less sure than usual.", "By this method a hole also traps itself in the perfect crystal, by 0.36 eV, so no more than the rest of its depth binds it to the defect."]}, "run_times": {"this_property": ["Our DFT code, r²SCAN single point (20 atoms, 16 k-points): 22 s on 4 vCPUs (AMD EPYC).", "Our DFT code, r²SCAN single point (20 atoms, 90 k-points): 33 s on 16 vCPUs (Intel Xeon).", "Our DFT code, r²SCAN single point with band energies, 2 runs (20 atoms, 16 k-points): 20 s (bands at 40 k-points) and 33 s (bands at 48 k-points) on 16 vCPUs (AMD EPYC).", "Our DFT code, HSE06 single point with band energies (20 atoms, 16 k-points, bands at 4 k-points): 3.6 min on 16 vCPUs (AMD EPYC).", "Our DFT code, r²SCAN single point with band energies (20 atoms, 36 k-points, bands at 4 k-points): 49 s on 4 vCPUs (Intel Xeon).", "Our DFT code, r²SCAN DFPT Γ-point phonons, permittivity and Born charges with their ground state (20 atoms, 32 k-points, further k-points of its own for the field's response): 68 s on 16 vCPUs (AMD EPYC).", "pydefect, finite-size charge corrections, 15 runs: 2 to 4 s each on 4 vCPUs (AMD EPYC), summing to 40 s.", "Its runs, timed or not, include those on the perfect crystal, and any on an element, but not those behind its hull of competing phases."]}}